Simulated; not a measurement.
{"formula": "Ru2O5", "space_group": "C2/m", "property": "effective masses", "method": {"name": "r²SCAN without spin–orbit coupling or phonons, as the bare bands' conductivity masses, averaged over each edge's carriers at 300 K", "program": "The DFT code and BoltzTraP2 26.3.1", "known_error": "We have no test on magnets, whose masses depend strongly on the functional."}, "notes": ["A carrier's mass is the harmonic mean over directions.", "The distance to the next band is the least at one k-point, among the states within 0.1 eV of the edge.", "The moments are held in their order, which a real crystal may have lost at 300 K. Another order, even of nearly the same energy, can halve or double a heavy mass.", "Coordinates of k are in the reciprocal axes of the conventional cell.", "The remaining notes are on the crystal's structure and ground state.", "r²SCAN can choose the wrong magnetic order, or give one to a crystal that really has none."], "caution": "Some of these results are doubtful; see the notes after them.", "values": {"electron_mass_mₑ": 2.1, "electron_masses_by_direction_mₑ": {"along b": 0.99, "at 2° from c": 2.8, "at 2° from the normal to the bc plane": 11}, "electron_density_of_states_mass_mₑ": 6.7, "effective_density_of_conduction_states_at_300_K_per_cm3": 4.3e+20, "conduction_bottom_at": "near k = (0.79, 0.22, 0.18)", "distance_to_the_next_conduction_band_of_its_spin_eV": 0.42, "hole_mass_mₑ": 1.5, "hole_masses_by_direction_mₑ": {"at 7° from a": 0.97, "along b": 1.5, "at 7° from the normal to the ab plane": 3.1}, "hole_density_of_states_mass_mₑ": 3.7, "effective_density_of_valence_states_at_300_K_per_cm3": 1.8e+20, "valence_top_at": "near k = (0.47, 0.49, −0.12)", "distance_to_the_next_valence_band_of_its_spin_eV": 0.63}, "structure": {"cell": {"a": 9.386, "b": 3.858, "c": 6.118, "beta": 128.14}, "sites": [["Ru", "4i", 0.087, 0, 0.8009], ["O", "2a", 0, 0, 0], ["O", "4i", 0.141, 0, 0.5435], ["O", "4i", 0.3558, 0, 0.1358]], "relaxed_in": "r²SCAN", "starting_structure": "a calculated one from the Open Quantum Materials Database"}, "ground_state": {"method": "r²SCAN", "program": "dft", "energy_above_hull_meV_per_atom": 91, "magnetic_order": "antiferromagnetic"}, "notes_on_the_results": {"notes": ["The gap of these bands, 0.44 eV, is well under HSE06's, 1.71, but HSE06 can overstate the gaps of such compounds, so either may be the nearer.", "The real crystal may be a metal, without these band edges.", "The remaining notes are on the crystal's structure and ground state.", "The crystal's relaxation began in space group P-1 with 7 atoms in the primitive cell, and ended within 0.03 Å of the higher symmetry of space group C2/m.", "The crystal lies 91 meV per atom above another structure of this formula, one from Alexandria in space group C2/c.", "Without a U, the gap in r²SCAN of a compound with moments on an open d shell can be several times too narrow.", "The ground state leaves out spin–orbit coupling, which is strong on Ru, and can change or remove the moments, and with them the order and any gap."]}, "run_times": {"this_property": ["r²SCAN single point with band energies, 5 runs (7 atoms, 480 k-points, spin-polarised): from 16 s (bands at 176 k-points) to 25 s (bands at 320 k-points) on 16 vCPUs (AMD EPYC), summing to 1.8 min.", "r²SCAN single point with band energies (7 atoms, 480 k-points, bands at 1 k-point, spin-polarised): 47 s on 4 vCPUs (AMD EPYC).", "BoltzTraP2, band interpolation and Boltzmann transport (7 atoms, 8 bands, 691 irreducible k-points): 18 s on 4 vCPUs (Intel Xeon).", "Together these used 33 vCPU-minutes."]}}